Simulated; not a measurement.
{"fragment": "Ni(CH2CHCH2)", "formula": "NiC3H5", "face": "NiSi(111)", "about": "Part of a network of reactions for the thermal atomic layer deposition of NiSi on itself. The slab was cut from the crystal at rev-vdW-DF2's lattice (a = 5.156, b = 3.364, c = 5.600 Å), and is 8.2 Å thick, with its lowest 57% of atoms held and Ni and Si outermost. In rev-vdW-DF2 it had the lowest surface energy, by only 1 to 3%, of 39 endings of 9 low-index faces that aren't polar, each in its smallest cell, at chemical potentials midway between those of the film's equilibria with its two neighbouring solids. In rev-vdW-DF2's tests of this slab with Cl, CO and an adatom, a finer k-mesh than the energies' moved an energy of adsorption by up to 0.01 eV (0.8%), a wider cell (where the site was the same) by 0.009 eV (0.7%), and more held layers by 0.03 eV (2.3%), where the percentages are of those energies' mean size.", "method": "Plane-wave PAW DFT. rev-vdW-DF2 made the structures and vibrations, from starts that learned potentials proposed, and r²SCAN+rVV10, optB88-vdW and RPBE are single points on those structures. optB88-vdW is close kin to rev-vdW-DF2, so their agreement shows little, and RPBE has no dispersion, so it binds large fragments too weakly. A star marks what is adsorbed. Each fragment is alone in its cell on a clean face, where a film that grows is crowded and rough. Energies are electronic, with no zero-point energy unless they say so. The slab is Ni42Si48, with its lowest 51 atoms held, in a cell of 1.16 nm² by 25 Å, with a dipole correction. Its k-mesh is 2×2 shifted for structures and 3×3 shifted for energies, which are extrapolated from a Gaussian smearing of 0.2 eV. Each energy had a search for lower electronic states. rev-vdW-DF2's also tested for a magnet, and the other methods have spin only where it found one. Free molecules and solids were relaxed in rev-vdW-DF2 too, in cells and meshes of their own, and each method has one cutoff for them and the slab. Atoms count as bonded within 1.22 times the sum of their covalent radii plus 0.1 Å, and hollows of different stacking aren't told apart. Wavenumbers are with the slab held still, so by the reduced mass the stretch of a bond to one of its atoms is too low, by up to about half where that atom is much the lighter.", "search": "The learned potential PET-MAD relaxed 112 starts, which were made by docking it at random sites. It then tried 64 changes to the lowest. Another learned potential relaxed 144 more starts. DFT relaxed 5 of the proposed structures.", "known_errors": ["Against 9 binding energies of H, O and small molecules on Ru, Rh and Ir, derived from measurements, the mean absolute error was 0.33 eV (29% of the mean size) in rev-vdW-DF2, 0.49 (43%) in r²SCAN+rVV10, 0.33 (29%) in optB88-vdW and 0.29 (25%) in RPBE. In rev-vdW-DF2, all of them were too strong. RPBE's error is mostly that of NH₃ and two alkanes, which it binds too weakly or not at all. In rev-vdW-DF2, 7 differences between them of over 0.2 eV (0.61 on average) were 25% off, and 100% had the right sign. So rev-vdW-DF2 missed our pass mark (0.2 eV and 25%, with differences under 50% off and 85% right in sign). Trends between faces are barely tested. No measured case had a halogen, a precursor or a large ligand, or was on Mo or a compound.", "In all 26 whole reactions that were checked against tabulated enthalpies (of metal halides, carbonyls and RuO₄), all four methods put the way from the gaseous precursor to the film too far uphill, by a mean 1.6 to 1.9 eV a molecule (47% to 57% of the mean size). Their spread doesn't show this error, and how it's shared among the steps is unknown.", "A random 75 early fragments were searched again, about three times as hard and from another seed. In rev-vdW-DF2 that found a state over 0.1 eV lower (3% of a mean formation energy) in 6 of them, by at most 0.8 eV. The larger ones among them had had about 50 to 65 starts on PET-MAD, where later ones have 112."], "first_starts_that_became_something_else_on_PET-MAD": {"Ni* + CH2CHCH2*": 1, "Ni(cyclo[CH2CH2CH])*": 1}, "formation_energy_eV": {"reaction": "Ni(solid) + 3 CH4(g) → Ni(CH2CHCH2)* + 3.5 H2(g)", "rev-vdW-DF2": 1.27, "r²SCAN+rVV10": 1.44, "optB88-vdW": 1.24, "RPBE": 2.17, "range": "0.93 eV, 61% of their mean size (0.20 eV without RPBE)", "signs": "agree"}, "in_rev-vdW-DF2": {"bonded": "Ni to 1 Ni and 3 Si; C to 1 Si", "bonds_to_the_slab_Å": {"Ni1–Si(s)": [2.18, 2.23, 2.33], "Ni1–Ni(s)": [2.76], "C7–Si(s)": [1.95]}, "own_bonds_Å": {"Ni1–C2": 2.05, "C2–H3": 1.09, "C2–H4": 1.1, "Ni1–C5": 2.3, "C2–C5": 1.39, "C5–H6": 1.09, "C5–C7": 1.5, "C7–H8": 1.1, "C7–H9": 1.1}, "bader_charge_e": -0.89, "bader_charges_e": {"Ni1": -0.27, "C2": -0.14, "H3": 0.04, "H4": 0.04, "C5": -0.07, "H6": 0.04, "C7": -0.6, "H8": 0.03, "H9": 0.03}, "work_function_eV": {"clean": 4.92, "with_it": 4.44}, "d_band_centre_of_the_bonded_atoms_when_clean_eV": -1.9, "largest_move_of_a_slab_atom_Å": 0.18, "poses_and_their_eV_above_it_on_the_structures_mesh": [["Ni to 1 Ni and 3 Si; C to 1 Si", 0.0], ["Ni to 2 Ni and 3 Si; C to 1 Si", 0.04], ["Ni to 3 Ni and 3 Si; C to 1 Si", 0.05], ["Ni to 2 Ni and 3 Si; C to 1 Si; C to 1 Ni (×2)", 0.22], ["Ni to 1 Ni and 3 Si; C to 1 Si", 0.27]], "structure_Å": "Ni1 0.00 0.00 0.85; C2 0.41 -0.63 2.76; H3 1.44 -0.39 3.05; H4 -0.38 -0.05 3.23; C5 0.12 -1.86 2.19; H6 -0.93 -2.17 2.13; C7 1.12 -2.94 1.92; H8 0.74 -3.89 2.34; H9 2.08 -2.72 2.42; Si(s) -1.29 -1.05 -0.63; Ni(s) -2.04 1.29 -0.49; Si(s) 0.10 2.05 -0.25; Si(s) 1.86 0.00 -0.28; Si(s) 1.60 -3.32 0.07"}, "run_times": ["a search for a fragment's poses with the learned potential PET-MAD (99 atoms): 912 s on 16 vCPUs (AMD EPYC).", "relaxations with a learned potential, and not DFT (99 atoms): 22 s on one shared H100.", "rev-vdW-DF2 relaxation of a slab, 6 runs (90 to 99 atoms): 40 to 294 s each on 16 vCPUs (AMD EPYC).", "rev-vdW-DF2 single point on a slab, with a search for lower electronic states, 4 runs (90 to 99 atoms): 27 to 391 s each on 16 vCPUs (AMD EPYC).", "r²SCAN+rVV10 single point on a slab, with a search for lower electronic states, 2 runs (90 to 99 atoms): 126 to 229 s each on 16 vCPUs (AMD EPYC).", "optB88-vdW single point on a slab, with a search for lower electronic states, 2 runs (90 to 99 atoms): 44 to 69 s each on 16 vCPUs (AMD EPYC).", "RPBE single point on a slab, with a search for lower electronic states, 2 runs (90 to 99 atoms): 29 to 62 s each on 16 vCPUs (AMD EPYC).", "rev-vdW-DF2 force constants of an adsorbate by finite differences in the DFT code, 2 runs (99 atoms): 521 to 704 s each on 16 vCPUs (AMD EPYC)."]}